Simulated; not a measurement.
{"formula": "Zn3BeSe4", "space_group": "I-42m", "property": "large polarons", "method": {"name": "r²SCAN, by Fröhlich's model and Feynman's solution of it, from the band masses, the Born charges and the vibrations at Γ", "program": "dft", "known_error": "In our tests on six simple semiconductors and halides, the electrons' coupling lay within 20% of the value that follows from measurements in five (listed by Devreese, arXiv:cond-mat/0004497) and was half of it in CuCl (whose measured phonon we took from memory), and holes, edges of d or f bands and compounds of Pb, Bi or Po weren't tested."}, "notes": ["Spin–orbit coupling is left out. Where an edge is made of the levels of Se, other than s levels, it can change that carrier's mass severalfold, and the other values change with the mass.", "Masses are in electron masses, at the polar phonons' energy from each band edge, and α is the Fröhlich coupling. The model leaves out short-range forces, which can trap a carrier whatever its α.", "The remaining notes are on the crystal's structure and ground state.", "The gap in r²SCAN is typically 20 to 30% too narrow, by our tests."], "values": {"electron_frohlich_coupling": 0.416, "electron_polaron_binding_meV": 15, "electron_polaron_mass_m_e": 0.18, "hole_frohlich_coupling": 0.821, "hole_polaron_binding_meV": 29, "hole_polaron_mass_m_e": 0.74, "mean_longitudinal_polar_phonon_meV": 35}, "structure": {"cell": {"a": 5.542, "c": 11.049}, "sites": [["Zn", "2a", 0, 0, 0], ["Zn", "4d", 0, 0.5, 0.25], ["Be", "2b", 0, 0, 0.5], ["Se", "8i", 0.2342, 0.2342, 0.3815]], "relaxed_in": "r²SCAN", "starting_structure": "a calculated one from the Alexandria database"}, "ground_state": {"method": "r²SCAN", "program": "dft", "energy_above_hull_meV_per_atom": 10, "magnetic_order": "none"}, "notes_on_the_results": {"notes": ["ε∞ is 6.18 and ε₀ is 9.08, and 1/ε∞ − 1/ε₀, as a mean over directions, is 0.0515. The longitudinal polar modes that screen most lie between 29 and 60 meV.", "Electrons, at Γ: the conductivity mass is 0.16, and α uses ⟨√m⟩² = 0.16. Summed over the polar modes, α is 0.42, and with a mean phonon of 35 meV the length √(ħ/2mω) is 26.1 Å. The polaron is bound by 14.5 meV, and its mass is 0.18.", "Holes, at Γ: the conductivity mass is 0.63, and α uses ⟨√m⟩² = 0.62, over 2 bands. Summed over the polar modes, α is 0.82, and with a mean phonon of 35 meV the length √(ħ/2mω) is 13.3 Å. The polaron is bound by 28.8 meV, and its mass is 0.74. With the band's anisotropy, the coupling adds to the polaron's mass, to first order, as α = 0.91 would in a round band. By direction and band, the masses run from about 0.14 to 3.3 or more, so one mass stands for them only roughly.", "Each band within 0.12 eV of an edge is calculated out to 0.4 Å⁻¹ from it, and interpolated smoothly between the calculated directions. The conductivity mass is from the carriers' mean squared speed in those bands, by Boltzmann's weights. Their kT is set to two fifths of the phonons' energy, so that a parabolic band's current would be carried at that energy.", "For the coupling and the range of masses, a band is taken as a parabola in each direction, which understates α and the polaron's mass where it flattens further out. Where it doesn't reach the phonons' energy, the parabola is fitted where it comes nearest to that, and is rough. In the coupling, a split-off band counts by its Boltzmann factor at 300 K, or is left out if it's over 0.04 eV away and flat in some direction. A polaron's mass is the conductivity mass times the factor that Feynman's whole solution gives for the ellipsoid that best fits its band."]}, "run_times": {"this_property": ["r²SCAN DFPT Γ-point phonons, permittivity and Born charges with their ground state (8 atoms, 5×5×5 k-mesh, 5×5×5 k-mesh for the density and further k-points of its own for the field's response): 26 s on 16 vCPUs (AMD EPYC).", "r²SCAN single point with band energies (8 atoms, 75 k-points, bands at 49 k-points): 9 s on 4 vCPUs (AMD EPYC).", "Together these used 7.5 vCPU-minutes."]}}